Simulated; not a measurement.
{"formula": "KYbW2O8", "space_group": "C2/c", "property": "band gap and magnetic moments under pressure", "method": {"name": "r²SCAN, from cells of slightly less and more volume with the shape and atoms relaxed, at 0 K", "program": "dft", "known_error": "In our tests of r²SCAN on nine mostly stiff crystals without moments, the gap's dE/d ln V was on average 1.0 eV from the measured one and its dE/dP 7 meV per GPa, though a soft crystal's error per GPa can be many times that, and those tests say nothing of a magnet's slopes."}, "notes": ["The slopes leave out spin–orbit coupling, which can change them.", "The remaining notes are on the crystal's structure and ground state.", "r²SCAN binds trivalent Yb too weakly, by about 0.6 eV for each Yb atom beyond its usual error, and divalent YbCl₂ by 0.4, in our tests against measurement. It also puts Yb's filled 4f levels too high, which narrows the gap of a compound of divalent Yb or closes it.", "Beside the open 4f shell of trivalent Ce, Eu or Yb, the gap in r²SCAN usually opens at the 4f levels, and was 4 to 8 times too narrow in our tests on five oxides.", "With spin–orbit coupling a gap in r²SCAN is usually too narrow, so it needn't be nearer the real one than the gap without.", "r²SCAN can choose the wrong magnetic order, or give one to a crystal that really has none."], "caution": "Some of these results are doubtful; see the notes after them.", "structure": {"cell": {"a": 10.635, "b": 10.266, "c": 7.493, "beta": 130.8}, "sites": [["K", "4e", 0, 0.2011, 0.25], ["Yb", "4e", 0, 0.7729, 0.25], ["W", "8f", 0.1978, 0.4998, 0.2348], ["O", "8f", 0.0221, 0.3907, 0.9672], ["O", "8f", 0.1255, 0.0837, 0.689], ["O", "8f", 0.1917, 0.4243, 0.4439], ["O", "8f", 0.221, 0.1578, 0.123]], "relaxed_in": "r²SCAN", "starting_structure": "a measured one from the Crystallography Open Database"}, "values": {"gap_slope_with_pressure_meV_per_GPa": 19.6, "gap_slope_with_log_volume_eV": -1.99, "least_direct_gap_slope_with_log_volume_eV": -2.11, "log_moment_slope_with_log_volume": null, "hydrostatic_bulk_modulus_GPa": 102}, "ground_state": {"method": "r²SCAN", "program": "dft", "energy_above_hull_meV_per_atom": 0, "band_gap_eV": 0.92, "band_gap_with_spin_orbit_eV": 0.78, "magnetic_order": "ferromagnetic", "kind_of_order_is_decided_in_this_method": false}, "notes_on_the_results": {"notes": ["With 2% less and more volume (steps of 0.02 in ln V), and the shape and atoms relaxed, in the same magnetic order, the pressure changes by +2.16 and −1.91 GPa, which is a bulk modulus of 102 GPa. Each 1% of volume changes a by 0.52%, b by 0.31% and c by 0.34%, and the angles too.", "The r²SCAN gap changes by +36 meV when squeezed and by −43 meV when stretched, so dE/d ln V is −1.99 eV and dE/dP is 19.6 meV per GPa.", "The least direct gap changes by +38 meV when squeezed and by −46 meV when stretched, so its dE/d ln V is −2.11 eV and its dE/dP is 20.8 meV per GPa.", "The integral of the spin density's size, which is 0.09 μB per atom, changes by −0.04% when squeezed and by +0.06% when stretched, but some spins turn over, so no slope is given.", "Its elastic constants didn't settle whether the structure is mechanically stable, and these results are for it with its symmetry kept.", "The remaining notes are on the crystal's structure and ground state.", "The magnetic order is undecided, since the lowest states are too close to rank with confidence.", "The gap depends on the order: in r²SCAN and on the same k-points, another state, with opposed spins and no net moment, has a gap that is 0.08 eV wider.", "The magnetic order is in doubt, since the runs that ranked the orders may have filled the orbitals differently."]}, "run_times": {"this_property": ["r²SCAN relaxation in a fixed cell, 9 runs (24 atoms, 5×5×5 k-mesh, spin-polarised): from 5.5 min (5 steps) to 10 min (8 steps) on 16 vCPUs (AMD EPYC), summing to 73 min.", "r²SCAN single point with band energies, 3 runs (24 atoms, 5×5×5 k-mesh, spin-polarised): from 31 s (bands at 53 k-points) to 37 s (bands at 54 k-points) on 16 vCPUs (AMD EPYC), summing to 1.7 min.", "Together these used 20 vCPU-hours."]}}